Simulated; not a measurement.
{"formula": "Ba2MgGa3Al4", "space_group": "P-4m2", "property": "relaxed structure and formation energy", "method": {"name": "r²SCAN", "program": "dft", "known_error": "On alloys and other crystals with few anions or none in our tests, it missed measured formation enthalpies by 0.05 eV per atom and volumes by 1.5% on average. Its competing phases and elements may have used any of our builds. Put on one zero, their energies agreed within 0.13 meV per atom in nine of ten, but about one magnetic run in fifty ended in another state."}, "notes": ["A learned potential took the relaxation's first steps, and DFT finished it. No distortion of lower symmetry was looked for, except any that an order of spins or orbitals brings, so the crystal may be unstable against one.", "The hull is built from a list of measured and predicted phases of these elements, in the same method. Most of those were relaxed by a learned potential and then loosely by DFT, which in a few left the potential's cell as it was.", "The states at the Fermi level are averaged over about 0.1 eV.", "A label such as Ga1 counts that element's sites, in the structure's order.", "The formation energy is relative to bcc Ba, hcp Mg, α-Ga and fcc Al.", "Our list of phases has no other structure of this formula, so none was compared."], "values": {"formation_energy_eV_per_atom": -0.358, "energy_above_hull_meV_per_atom": 36, "cohesive_energy_eV_per_atom": 3.23, "band_gap_eV": 0.0, "states_at_fermi_level_per_eV_per_atom": 0.24, "unenhanced_sommerfeld_coefficient_mJ_per_K2_per_mol_of_atoms": 0.56, "density_g_per_cm3": 4.36, "volume_Å3_per_atom": 23.47, "magnetic_order": "none", "dimensions_of_bonding": 3, "is_polar": false, "nearest_neighbours_Å": {"Ga–Al": 2.65, "Mg–Al": 2.76, "Ba–Ga": 3.47}, "neighbours": {"Ba": "6 Ga (4 at 3.47 and 2 at 3.71 Å), 8 Al (4 at 3.49 and 4 at 3.57 Å) and 2 Mg at 3.71 Å", "Mg": "4 Al at 2.76 Å, 4 Ga at 3.22 Å and 4 Ba at 3.71 Å [distorted cuboctahedron]", "Ga1": "4 Al at 2.76 Å, 4 Mg at 3.22 Å and 4 Ba at 3.71 Å [distorted cuboctahedron]", "Ga2": "5 Al (1 at 2.65 and 4 at 2.70 Å) and 4 Ba at 3.47 Å", "Al1 and Al2": "4 Ga at 2.70 Å, 4 Al at 3.22 Å and 4 Ba at 3.57 Å [distorted cuboctahedron]", "Al3": "3 Ga (1 at 2.65 and 2 at 2.76 Å), 2 Mg at 2.76 Å and 4 Ba at 3.49 Å"}, "lowest_mixture_of_other_formulas": [{"formula": "BaGaAl3", "space_group": "I4mm", "share_of_atoms": 0.5, "formation_energy_eV_per_atom": -0.362, "structure_is_from": "Alexandria"}, {"formula": "BaMgGa2Al", "space_group": "I-4m2", "share_of_atoms": 0.5, "formation_energy_eV_per_atom": -0.425, "structure_is_from": "Alexandria"}], "energy_above_that_mixture_meV_per_atom": 36}, "structure": {"cell": {"a": 4.547, "c": 11.352}, "sites": [["Ba", "2g", 0, 0.5, 0.258], ["Mg", "1a", 0, 0, 0], ["Ga", "1b", 0.5, 0.5, 0], ["Ga", "2g", 0, 0.5, 0.6277], ["Al", "1c", 0.5, 0.5, 0.5], ["Al", "1d", 0, 0, 0.5], ["Al", "2g", 0, 0.5, 0.8614]], "relaxed_in": "r²SCAN", "before_relaxation": {"source": "a calculated one from the Alexandria database", "space_group": "P-4m2", "cell": {"a": 4.58, "c": 11.367}, "sites": [["Ba", "2g", 0, 0.5, 0.2564], ["Mg", "1a", 0, 0, 0], ["Ga", "1b", 0.5, 0.5, 0], ["Ga", "2g", 0, 0.5, 0.6278], ["Al", "1c", 0.5, 0.5, 0.5], ["Al", "1d", 0, 0, 0.5], ["Al", "2g", 0, 0.5, 0.8624]]}}, "notes_on_the_results": {"notes": ["No moments survive from a start with parallel spins."]}, "run_times": {"relaxation_and_ground_state": ["The learned potential PET-MAD, first guess at the structure, which DFT may not use (10 atoms): 13 s on 4 vCPUs (AMD EPYC).", "r²SCAN single point, 4 runs (10 atoms): from 9 s (128 k-points, light settings) to 18 s (384 k-points) on 4 vCPUs (AMD EPYC), summing to 56 s.", "r²SCAN relaxation (10 atoms, 192 k-points, 5 steps): 8 s on 16 vCPUs (AMD EPYC).", "r²SCAN single point with band energies (10 atoms, 196 k-points, bands at 93 k-points): 10 s on 16 vCPUs (AMD EPYC).", "Together these used 9.4 vCPU-minutes."]}}